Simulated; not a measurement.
{"series": "recombinative desorption, as the cover of the other sites changes (reaction: H* + H* → H₂(g); crystal: Ge; face: (001)-2×1; at facing atoms of two dimer rows (Ge–H and Ge–H))", "what_changes": "the cover of the other sites", "about": "These values are gathered from the members' own records, and the series may have further members that aren't given here. A pair of members is compared in the methods that have both. The methods disagree on it if two put it in opposite orders, each by more than any stated margin, and it's otherwise too close to tell if one is within that margin. Signs are counted likewise. A percentage is null where the mean size is within the margin. Agreement between methods doesn't show that they're right.", "quantities": [{"quantity": "the barrier from the lowest earlier minimum on the surface to the saddle, in eV", "methods_and_checks": [{"for": ["H"], "about": "Plane-wave PAW DFT on slabs in the DFT code, with no zero-point terms. A learned potential proposed the structures, r²SCAN+rVV10 converged them, and any other method is a single point on those. This sort of step missed our check against measurements. Against 6 measured barriers to the desorption of H₂ from Si, Ge and diamond, and of HCl and HBr from Ge, with zero-point terms added and the lowest of our mechanisms for each, r²SCAN+rVV10 was off by 0.33 eV on average (15% of their mean size), and too high in 4. On the same structures the error was 0.34 eV (15%) in HSE06-D3(BJ), 0.43 eV (19%) in rev-vdW-DF2, 0.49 eV (21%) in RPBE. Of 8 differences over 0.3 eV between those cases, r²SCAN+rVV10 had the right sign in 8, and was off by 0.63 eV (39%) on average. Most of the references rest on desorption peaks with an assumed prefactor, and are uncertain by about 15%. The largest misses, on diamond, are each for one mechanism. RPBE has no dispersion term, so can put a state that dispersion binds, as it does a large adsorbed molecule, far too high. The methods' agreement is therefore also counted without it. A value “on a cluster” is a hybrid's on the slab, corrected to the named method on a cluster that is cut from it, and so isn't independent of that hybrid's."}, {"for": ["none"], "about": "Plane-wave PAW DFT on slabs in the DFT code, with no zero-point terms. A learned potential proposed the structures, r²SCAN+rVV10 converged them, and any other method is a single point on those. This sort of step missed our check against measurements. Against 6 measured barriers to the desorption of H₂ from Si, Ge and diamond, and of HCl and HBr from Ge, with zero-point terms added and the lowest of our mechanisms for each, r²SCAN+rVV10 was off by 0.33 eV on average (15% of their mean size), and too high in 4. On the same structures the error was 0.34 eV (15%) in HSE06-D3(BJ), 0.43 eV (19%) in rev-vdW-DF2, 0.49 eV (21%) in RPBE. Of 8 differences over 0.3 eV between those cases, r²SCAN+rVV10 had the right sign in 8, and was off by 0.63 eV (39%) on average. Most of the references rest on desorption peaks with an assumed prefactor, and are uncertain by about 15%. The largest misses, on diamond, are each for one mechanism. RPBE has no dispersion term, so can put a state that dispersion binds, as it does a large adsorbed molecule, far too high. The methods' agreement is therefore also counted without it."}], "members": [{"member": "H", "r²SCAN+rVV10": 2.13, "HSE06-D3(BJ)": 2.2, "rev-vdW-DF2": 1.7, "RPBE": 1.78, "ωB97M-V on a cluster": 2.73}, {"member": "none", "r²SCAN+rVV10": 1.86, "HSE06-D3(BJ)": 1.9, "rev-vdW-DF2": 1.49, "RPBE": 1.56}], "agreement": {"margin": 0.03, "all methods but RPBE and ωB97M-V on a cluster": {"on_each_member's_sign": {"agree": 2, "disagree": 0}, "on_each_pair's_order": {"agree": 1, "disagree": 0}}, "all methods": {"on_each_member's_sign": {"agree": 2, "disagree": 0}, "on_each_pair's_order": {"agree": 1, "disagree": 0}}, "HSE06-D3(BJ) against r²SCAN+rVV10": {"on_each_member's_sign": {"agree": 2, "disagree": 0}, "on_each_pair's_order": {"agree": 1, "disagree": 0}, "mean_difference": 0.055, "mean_absolute_difference_as_percent_of_the_mean_size": 2.8, "mean_absolute_difference_in_changes_between_members_as_percent_of_their_mean_size": 11.1}, "rev-vdW-DF2 against r²SCAN+rVV10": {"on_each_member's_sign": {"agree": 2, "disagree": 0}, "on_each_pair's_order": {"agree": 1, "disagree": 0}, "mean_difference": -0.4, "mean_absolute_difference_as_percent_of_the_mean_size": 20.1, "mean_absolute_difference_in_changes_between_members_as_percent_of_their_mean_size": 22.2}, "RPBE against r²SCAN+rVV10": {"on_each_member's_sign": {"agree": 2, "disagree": 0}, "on_each_pair's_order": {"agree": 1, "disagree": 0}, "mean_difference": -0.325, "mean_absolute_difference_as_percent_of_the_mean_size": 16.3, "mean_absolute_difference_in_changes_between_members_as_percent_of_their_mean_size": 18.5}}}, {"quantity": "the largest rise on the whole way from the reactants to the products, any desorption included, in eV", "methods_and_checks": [{"for": ["H"], "about": "Plane-wave PAW DFT on slabs in the DFT code, with no zero-point terms. A learned potential proposed the structures, r²SCAN+rVV10 converged them, and any other method is a single point on those. This sort of step missed our check against measurements. Against 6 measured barriers to the desorption of H₂ from Si, Ge and diamond, and of HCl and HBr from Ge, with zero-point terms added and the lowest of our mechanisms for each, r²SCAN+rVV10 was off by 0.33 eV on average (15% of their mean size), and too high in 4. On the same structures the error was 0.34 eV (15%) in HSE06-D3(BJ), 0.43 eV (19%) in rev-vdW-DF2, 0.49 eV (21%) in RPBE. Of 8 differences over 0.3 eV between those cases, r²SCAN+rVV10 had the right sign in 8, and was off by 0.63 eV (39%) on average. Most of the references rest on desorption peaks with an assumed prefactor, and are uncertain by about 15%. The largest misses, on diamond, are each for one mechanism. RPBE has no dispersion term, so can put a state that dispersion binds, as it does a large adsorbed molecule, far too high. The methods' agreement is therefore also counted without it. A value “on a cluster” is a hybrid's on the slab, corrected to the named method on a cluster that is cut from it, and so isn't independent of that hybrid's."}, {"for": ["none"], "about": "Plane-wave PAW DFT on slabs in the DFT code, with no zero-point terms. A learned potential proposed the structures, r²SCAN+rVV10 converged them, and any other method is a single point on those. This sort of step missed our check against measurements. Against 6 measured barriers to the desorption of H₂ from Si, Ge and diamond, and of HCl and HBr from Ge, with zero-point terms added and the lowest of our mechanisms for each, r²SCAN+rVV10 was off by 0.33 eV on average (15% of their mean size), and too high in 4. On the same structures the error was 0.34 eV (15%) in HSE06-D3(BJ), 0.43 eV (19%) in rev-vdW-DF2, 0.49 eV (21%) in RPBE. Of 8 differences over 0.3 eV between those cases, r²SCAN+rVV10 had the right sign in 8, and was off by 0.63 eV (39%) on average. Most of the references rest on desorption peaks with an assumed prefactor, and are uncertain by about 15%. The largest misses, on diamond, are each for one mechanism. RPBE has no dispersion term, so can put a state that dispersion binds, as it does a large adsorbed molecule, far too high. The methods' agreement is therefore also counted without it."}], "members": [{"member": "H", "r²SCAN+rVV10": 2.13, "HSE06-D3(BJ)": 2.2, "rev-vdW-DF2": 1.7, "RPBE": 1.78, "ωB97M-V on a cluster": 2.73}, {"member": "none", "r²SCAN+rVV10": 1.86, "HSE06-D3(BJ)": 1.9, "rev-vdW-DF2": 1.49, "RPBE": 1.56}], "agreement": {"margin": 0.03, "all methods but RPBE and ωB97M-V on a cluster": {"on_each_member's_sign": {"agree": 2, "disagree": 0}, "on_each_pair's_order": {"agree": 1, "disagree": 0}}, "all methods": {"on_each_member's_sign": {"agree": 2, "disagree": 0}, "on_each_pair's_order": {"agree": 1, "disagree": 0}}, "HSE06-D3(BJ) against r²SCAN+rVV10": {"on_each_member's_sign": {"agree": 2, "disagree": 0}, "on_each_pair's_order": {"agree": 1, "disagree": 0}, "mean_difference": 0.055, "mean_absolute_difference_as_percent_of_the_mean_size": 2.8, "mean_absolute_difference_in_changes_between_members_as_percent_of_their_mean_size": 11.1}, "rev-vdW-DF2 against r²SCAN+rVV10": {"on_each_member's_sign": {"agree": 2, "disagree": 0}, "on_each_pair's_order": {"agree": 1, "disagree": 0}, "mean_difference": -0.4, "mean_absolute_difference_as_percent_of_the_mean_size": 20.1, "mean_absolute_difference_in_changes_between_members_as_percent_of_their_mean_size": 22.2}, "RPBE against r²SCAN+rVV10": {"on_each_member's_sign": {"agree": 2, "disagree": 0}, "on_each_pair's_order": {"agree": 1, "disagree": 0}, "mean_difference": -0.325, "mean_absolute_difference_as_percent_of_the_mean_size": 16.3, "mean_absolute_difference_in_changes_between_members_as_percent_of_their_mean_size": 18.5}}}, {"quantity": "the reaction energy, in eV", "methods_and_checks": [{"for": ["H"], "about": "Plane-wave PAW DFT on slabs in the DFT code, with no zero-point terms. A learned potential proposed the structures, r²SCAN+rVV10 converged them, and any other method is a single point on those. This sort of step missed our check against measurements. Against 6 measured barriers to the desorption of H₂ from Si, Ge and diamond, and of HCl and HBr from Ge, with zero-point terms added and the lowest of our mechanisms for each, r²SCAN+rVV10 was off by 0.33 eV on average (15% of their mean size), and too high in 4. On the same structures the error was 0.34 eV (15%) in HSE06-D3(BJ), 0.43 eV (19%) in rev-vdW-DF2, 0.49 eV (21%) in RPBE. Of 8 differences over 0.3 eV between those cases, r²SCAN+rVV10 had the right sign in 8, and was off by 0.63 eV (39%) on average. Most of the references rest on desorption peaks with an assumed prefactor, and are uncertain by about 15%. The largest misses, on diamond, are each for one mechanism. RPBE has no dispersion term, so can put a state that dispersion binds, as it does a large adsorbed molecule, far too high. The methods' agreement is therefore also counted without it. A value “on a cluster” is a hybrid's on the slab, corrected to the named method on a cluster that is cut from it, and so isn't independent of that hybrid's."}, {"for": ["none"], "about": "Plane-wave PAW DFT on slabs in the DFT code, with no zero-point terms. A learned potential proposed the structures, r²SCAN+rVV10 converged them, and any other method is a single point on those. This sort of step missed our check against measurements. Against 6 measured barriers to the desorption of H₂ from Si, Ge and diamond, and of HCl and HBr from Ge, with zero-point terms added and the lowest of our mechanisms for each, r²SCAN+rVV10 was off by 0.33 eV on average (15% of their mean size), and too high in 4. On the same structures the error was 0.34 eV (15%) in HSE06-D3(BJ), 0.43 eV (19%) in rev-vdW-DF2, 0.49 eV (21%) in RPBE. Of 8 differences over 0.3 eV between those cases, r²SCAN+rVV10 had the right sign in 8, and was off by 0.63 eV (39%) on average. Most of the references rest on desorption peaks with an assumed prefactor, and are uncertain by about 15%. The largest misses, on diamond, are each for one mechanism. RPBE has no dispersion term, so can put a state that dispersion binds, as it does a large adsorbed molecule, far too high. The methods' agreement is therefore also counted without it."}], "members": [{"member": "H", "r²SCAN+rVV10": 1.68, "HSE06-D3(BJ)": 1.74, "rev-vdW-DF2": 1.46, "RPBE": 1.33}, {"member": "none", "r²SCAN+rVV10": 0.84, "HSE06-D3(BJ)": 0.77, "rev-vdW-DF2": 0.48, "RPBE": 0.32}], "agreement": {"margin": 0.03, "all methods but RPBE": {"on_each_member's_sign": {"agree": 2, "disagree": 0}, "on_each_pair's_order": {"agree": 1, "disagree": 0}}, "all methods": {"on_each_member's_sign": {"agree": 2, "disagree": 0}, "on_each_pair's_order": {"agree": 1, "disagree": 0}}, "HSE06-D3(BJ) against r²SCAN+rVV10": {"on_each_member's_sign": {"agree": 2, "disagree": 0}, "on_each_pair's_order": {"agree": 1, "disagree": 0}, "mean_difference": -0.005, "mean_absolute_difference_as_percent_of_the_mean_size": 5.2, "mean_absolute_difference_in_changes_between_members_as_percent_of_their_mean_size": 15.5}, "rev-vdW-DF2 against r²SCAN+rVV10": {"on_each_member's_sign": {"agree": 2, "disagree": 0}, "on_each_pair's_order": {"agree": 1, "disagree": 0}, "mean_difference": -0.29, "mean_absolute_difference_as_percent_of_the_mean_size": 23.0, "mean_absolute_difference_in_changes_between_members_as_percent_of_their_mean_size": 16.7}, "RPBE against r²SCAN+rVV10": {"on_each_member's_sign": {"agree": 2, "disagree": 0}, "on_each_pair's_order": {"agree": 1, "disagree": 0}, "mean_difference": -0.435, "mean_absolute_difference_as_percent_of_the_mean_size": 34.5, "mean_absolute_difference_in_changes_between_members_as_percent_of_their_mean_size": 20.2}}}]}